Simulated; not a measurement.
{"formula": "Rb2Cd2(SO4)3", "space_group": "P2_13", "property": "electric field gradients and quadrupole couplings", "method": {"name": "r²SCAN", "program": "dft", "known_error": "In our tests on 74 crystals, 83 quadrupole couplings of various elements lay typically 10% from the measured ones, and within 25% four times in five, though small ones can be far off."}, "notes": ["The gradients are for atoms at rest. Vzz is the tensor's principal value of largest size. A coupling is the size of eQVzz/h, for the isotope's tabulated quadrupole moment Q (Stone, IAEA, INDC(NDS)-0833, 2021). A site's number counts its element's sites in the structure's order.", "The remaining notes are on the crystal's structure and ground state.", "The gap in r²SCAN is typically 20 to 30% too narrow, by our tests."], "values": {"sites": {"Rb1": {"Vzz_1e21_V_per_m2": 1.32, "asymmetry": 0.0, "Vzz_axis": "along ⟨111⟩", "isotope": "87Rb", "quadrupole_coupling_size_MHz": 4.27, "highest_NQR_line_MHz": 2.14}, "Rb2": {"Vzz_1e21_V_per_m2": 4.27, "asymmetry": 0.0, "Vzz_axis": "along ⟨111⟩", "isotope": "87Rb", "quadrupole_coupling_size_MHz": 13.8, "highest_NQR_line_MHz": 6.89}, "Cd1": {"Vzz_1e21_V_per_m2": 1.37, "asymmetry": 0.0}, "Cd2": {"Vzz_1e21_V_per_m2": 0.95, "asymmetry": 0.0}, "S": {"Vzz_1e21_V_per_m2": -0.42, "asymmetry": 0.69, "isotope": "33S", "quadrupole_coupling_size_MHz": 0.713, "highest_NQR_line_MHz": 0.384}, "O1": {"Vzz_1e21_V_per_m2": 14.2, "asymmetry": 0.11, "isotope": "17O", "quadrupole_coupling_size_MHz": 8.77, "highest_NQR_line_MHz": 2.62}, "O2": {"Vzz_1e21_V_per_m2": 14.1, "asymmetry": 0.13, "isotope": "17O", "quadrupole_coupling_size_MHz": 8.71, "highest_NQR_line_MHz": 2.6}, "O3": {"Vzz_1e21_V_per_m2": 14.6, "asymmetry": 0.04, "isotope": "17O", "quadrupole_coupling_size_MHz": 9.06, "highest_NQR_line_MHz": 2.72}, "O4": {"Vzz_1e21_V_per_m2": 13.5, "asymmetry": 0.2, "isotope": "17O", "quadrupole_coupling_size_MHz": 8.37, "highest_NQR_line_MHz": 2.49}}}, "structure": {"cell": {"a": 10.402}, "sites": [["Rb", "4a", 0.0653, 0.0653, 0.0653], ["Rb", "4a", 0.3047, 0.3047, 0.3047], ["Cd", "4a", 0.5836, 0.5836, 0.5836], ["Cd", "4a", 0.8356, 0.8356, 0.8356], ["S", "12b", 0.0242, 0.7364, 0.1267], ["O", "12b", 0.0075, 0.599, 0.156], ["O", "12b", -0.0037, 0.8115, 0.2449], ["O", "12b", 0.0259, 0.9344, 0.78], ["O", "12b", 0.0827, 0.1579, 0.7614]], "relaxed_in": "r²SCAN", "starting_structure": "a measured one from the Crystallography Open Database"}, "ground_state": {"method": "r²SCAN", "program": "dft", "energy_above_hull_meV_per_atom": 0, "magnetic_order": "none"}, "run_times": {"this_property": ["r²SCAN single point with electric field gradients (76 atoms, 32 k-points): 47 s on 16 vCPUs (Intel Xeon)."]}}